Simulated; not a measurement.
{"formula": "Mg30ZnMnO32", "space_group": "P4/mmm", "property": "effective masses", "method": {"name": "r²SCAN+U without spin–orbit coupling or phonons, as the bare bands' conductivity masses, averaged over each edge's carriers at 300 K", "program": "The DFT code and BoltzTraP2 26.3.1"}, "notes": ["A carrier's mass is the harmonic mean over directions.", "The distance to the next band is the least at one k-point, among the states within 0.1 eV of the edge.", "A density-of-states mass is that of one band with both spins which would hold as many carriers.", "The moments are held in their order, which a real crystal may have lost at 300 K. Another order, even of nearly the same energy, can halve or double a heavy mass.", "The calculated cell is nearly 32 copies of a smaller one. That folds the bands, so the next band can be the same one, brought from another wavevector.", "These masses can depend strongly on the U, and with the same U two codes differed by a quarter in one of our tests. Real carriers in such a crystal may hop as small polarons, which are left out.", "The remaining notes are on the crystal's structure and ground state.", "In our tests on oxides of divalent Mn or Ni, the gap in r²SCAN with a U was mostly too narrow, by up to 1.8 eV.", "r²SCAN+U can choose the wrong magnetic order, or give one to a crystal that really has none."], "caution": "Some of these results are doubtful; see the notes after them.", "structure": {"cell": {"a": 8.434, "c": 8.428}, "sites": [["Mg", "1a", 0, 0, 0], ["Mg", "1b", 0, 0, 0.5], ["Mg", "2e", 0, 0.5, 0.5], ["Mg", "2f", 0, 0.5, 0], ["Mg", "4j", 0.25, 0.25, 0], ["Mg", "4k", 0.2491, 0.2491, 0.5], ["Mg", "8s", 0.25, 0, 0.2499], ["Mg", "8t", 0.2489, 0.5, 0.2488], ["Zn", "1c", 0.5, 0.5, 0], ["Mn", "1d", 0.5, 0.5, 0.5], ["O", "2g", 0, 0, 0.2499], ["O", "2h", 0.5, 0.5, 0.2454], ["O", "4i", 0, 0.5, 0.2495], ["O", "4l", 0.2495, 0, 0], ["O", "4m", 0.2491, 0, 0.5], ["O", "4n", 0.2457, 0.5, 0], ["O", "4o", 0.2435, 0.5, 0.5], ["O", "8r", 0.2504, 0.2504, 0.25]], "relaxed_in": "r²SCAN+U (U = 1.7 eV on Mn)", "starting_structure": "a calculated one from the Materials Project"}, "values": {"electron_mass_mₑ": 0.38, "electron_density_of_states_mass_mₑ": 0.24, "effective_density_of_conduction_states_at_300_K_per_cm3": 3e+18, "distance_to_the_next_conduction_band_of_its_spin_eV": 1.05, "distance_to_the_conduction_bottom_of_the_other_spin_eV": 0.08, "hole_mass_mₑ": 3.5, "hole_masses_by_direction_mₑ": {"in the ab plane": 50, "along c": 1.2}, "hole_density_of_states_mass_mₑ": 3.9, "effective_density_of_valence_states_at_300_K_per_cm3": 1.9e+20, "distance_to_the_next_valence_band_of_its_spin_eV": 0.06, "distance_to_the_valence_top_of_the_other_spin_eV": 1.81}, "ground_state": {"method": "r²SCAN+U", "program": "dft", "energy_above_hull_meV_per_atom": 7, "magnetic_order": "ferromagnetic", "kind_of_order_is_decided_in_this_method": false}, "notes_on_the_results": {"notes": ["The remaining notes are on the crystal's structure and ground state.", "The magnetic order is undecided, since the lowest states are too close to rank with confidence. The spins lie 8.4 Å or more apart and hardly couple, so they would be paramagnetic at all but the lowest temperatures."], "on_the_method": {"known_error": "We have no test on magnets or on bands as narrow as its holes', whose masses depend strongly on the functional and the U, and whose real carriers often hop as small polarons."}}, "run_times": {"this_property": ["r²SCAN+U single point with band energies, 7 runs (64 atoms, 96 k-points, spin-polarised): from 57 s (bands at 18 k-points) to 6.5 min (bands at 160 k-points) on 16 vCPUs, summing to 22 min.", "BoltzTraP2, band interpolation and Boltzmann transport (64 atoms, 4 bands, 222 irreducible k-points): 3 s on 4 vCPUs (AMD EPYC).", "Together these used 5.7 vCPU-hours."]}}